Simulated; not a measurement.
{"formula": "CaPtGa2Al", "space_group": "Imm2", "property": "orbital make-up of the electronic states", "method": {"name": "r²SCAN, with Löwdin's projections of the states", "program": "our DFT code", "known_error": "In our tests on 61 crystals, our DFT code and VASP agreed within 0.05 eV on a centre and 1 point on a share nine times in ten, but another choice of orbitals often changes a share by 10 to 60% of itself, and typically moves a centre by 0.1 eV, or by 0.3 for an early metal's d and 0.7 for a metal's p."}, "notes": ["Our DFT code projects the states on free atoms' orbitals, made orthogonal by Löwdin's method, and our own script averages over energy, so counts and shares are approximate.", "A shell's centre is the mean energy of the middle 80% of its filled states, over all its element's atoms, and its marks are the means around their 10% and 90% points. Its count includes its share of the bonds, so a formally empty shell has one too.", "Energies are from the Fermi level, and states are counted down to −12 eV, or −17 for Ga 4s, Ga 4p and Al 3p. A shell may have gaps between its marks, so its centre is a mean and needn't be a level. Weight in a distant band can pull a mark far out, and the centre too.", "Densities of states are of both spins, and are converged to about 5%, except beside narrow peaks and in dips. Those at the Fermi level are averaged over about 0.1 eV, so beside a steep edge they take in its tail.", "The rest of the states lies in shells that aren't named, such as most elements' outer s, or in no orbital, as between the atoms. Most metals' empty p shells aren't projected on, so their neighbours' counts and shares take in part of that weight.", "The empty d shell of Ca is projected on for the shares, and not for the counts.", "The d shell of Ca is wide enough to take in part of the neighbours' states, so its weight at the Fermi level can be too high.", "These states are calculated without spin–orbit coupling, which would split Pt 5d."], "structure": {"cell": {"a": 4.147, "b": 4.226, "c": 10.945}, "sites": [["Ca", "2a", 0, 0, 0], ["Pt", "2a", 0, 0, 0.3769], ["Ga", "2a", 0, 0, 0.6037], ["Ga", "2b", 0, 0.5, 0.2503], ["Al", "2b", 0, 0.5, 0.7523]], "relaxed_in": "r²SCAN", "starting_structure": "a calculated one from the Alexandria database"}, "values": {"filled_shells": {"Pt 5d": {"electrons_per_atom": 9.1, "centre_eV": -3.79, "lower_mark_eV": -5.2, "upper_mark_eV": -2.1}, "Ga 4s": {"electrons_per_atom": 1.2, "centre_eV": -6.6, "lower_mark_eV": -9.6, "upper_mark_eV": -2.0}, "Ga 4p": {"electrons_per_atom": 2.4, "centre_eV": -3.18, "lower_mark_eV": -7.4, "upper_mark_eV": -0.5}, "Al 3p": {"electrons_per_atom": 2.1, "centre_eV": -3.73, "lower_mark_eV": -8.4, "upper_mark_eV": -0.5}}, "states_at_the_fermi_level_per_eV_per_atom": 0.36, "mean_states_per_eV_per_atom_in_ranges_from_the_fermi_level": {"−1.5 to 0 eV": 0.42, "−0.3 to 0 eV": 0.38, "0 to 0.3 eV": 0.35, "0 to 1.5 eV": 0.31}, "shares_at_the_fermi_level_percent": {"Ga 4p": 40, "Ca 3d": 17, "Al 3p": 16, "Pt 5d": 13, "Ga 4s": 4, "the rest": 10}, "states_at_the_fermi_level_per_eV_per_atom_of_its_element": {"Ca 3d": 0.3, "Pt 5d": 0.23, "Ga 4s": 0.04, "Ga 4p": 0.35, "Al 3p": 0.28}}, "ground_state": {"method": "r²SCAN", "program": "our DFT code", "energy_above_hull_meV_per_atom": 58, "magnetic_order": "none"}, "notes_on_the_results": {"notes": ["Within 1.5 eV of the Fermi level the density of states, per eV and atom and averaged over about 0.1 eV, is highest (0.48) at −0.55 eV. Within 1.5 eV of the Fermi level it is lowest (0.23) at the upper end of that range."]}, "run_times": {"this_property": ["Our DFT code, r²SCAN single point with density of states, 2 runs (5 atoms, 9×9×9 k-mesh, 17×17×17 k-mesh for the density of states): 24 to 27 s each on 16 vCPUs (AMD EPYC).", "Of these, the runs added for the analysis of the shells (methods run: r²SCAN) used 6.4 vCPU-minutes.", "Of these, the runs added for the analysis of the Fermi level (methods run: r²SCAN) used 7.2 vCPU-minutes.", "A calculation may also rest on runs that weren't added for it."]}}